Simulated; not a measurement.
{"fragment": "Co(iPr-amd)2", "formula": "CoC16H34N4", "covered_by": "N(CH3)2*, 3 in the cell, or 2.0 a nm²", "abbreviations": {"iPr-amd": "N,N'-diisopropylacetamidinate, C8H17N2"}, "face": "CoSi₂(111)", "about": "Part of a network of reactions for the thermal atomic layer deposition of CoSi2 on itself. The slab was cut from the crystal at rev-vdW-DF2's lattice (a = 5.349 Å), and is 10.7 Å thick, with its lowest 50% of atoms held and Si outermost. In rev-vdW-DF2 it had the lowest surface energy of 18 endings of 9 low-index faces that aren't polar, each in its smallest cell, at chemical potentials midway between those of the film's equilibria with its two neighbouring solids. In rev-vdW-DF2's tests of this slab with Cl, CO and an adatom, a finer k-mesh than the energies' moved an energy of adsorption by up to 0.02 eV (1.6%), a wider cell (where the site was the same) by 0.01 eV (1.2%), and more held layers by 0.09 eV (7.5%), where the percentages are of those energies' mean size.", "method": "Plane-wave PAW DFT in our DFT code. rev-vdW-DF2 made the structures and vibrations, from starts that learned potentials proposed, and r²SCAN+rVV10, optB88-vdW and RPBE are single points on those structures. optB88-vdW is close kin to rev-vdW-DF2, so their agreement shows little. RPBE has no dispersion, so it binds large fragments too weakly, to the slab and to each other. A star marks what is adsorbed. Energies are electronic, with no zero-point energy unless they say so. PET-MAD ran with D3 dispersion. The slab is Co48Si96, with its lowest 72 atoms held, in a cell of 1.49 nm² by 32.5 Å, with a dipole correction. Its k-mesh is 2×2 shifted for structures and 3×3 shifted for energies, which are extrapolated from a Gaussian smearing of 0.2 eV. Each energy had a search for lower electronic states. rev-vdW-DF2's also tested for a magnet, and the other methods have spin only where it found one. In a bond or a structure the slab's atoms are marked (s) and the layer's (l), and z is from the slab's highest atom under the layer alone. Atoms count as bonded within 1.22 times the sum of their covalent radii plus 0.1 Å, and hollows of different stacking aren't told apart. Wavenumbers are with the slab held still, so by the reduced mass the stretch of a bond to one of its atoms is too low, by up to about half where that atom is much the lighter. The layer is held still too, so the stretch of a heavy atom's bond to one of its light atoms can be several times too low. The layer's copies are spectators, and whatever the equation names is added to them. Every structure has that same count, which stay whole on the slab but are arranged anew, and its energy is taken against the layer alone, as its own search arranged it, which needn't be the lowest way. What is added can squeeze the spectators into the rest of a small cell, which can cost more than on a wide face at this coverage. Only a metal atom that is added, bare or in a complex, may bond to spectators, and not if one of its ligands is their like. Any other bond to one counts as another species, and so as another step. Whether such a layer would form, or last at a process's temperature, isn't tested here.", "the_layer_alone_in_rev-vdW-DF2": {"copies_by_their_bonds": {"N to 1 Co and 1 Si": 3}}, "known_errors": ["Against 9 binding energies of H, O and small molecules on Ru, Rh and Ir, derived from measurements, the mean absolute error was 0.33 eV (29% of the mean size) in rev-vdW-DF2, 0.49 (43%) in r²SCAN+rVV10, 0.33 (29%) in optB88-vdW and 0.29 (25%) in RPBE. In rev-vdW-DF2, all of them were too strong. RPBE's error is mostly that of NH₃ and two alkanes, which it binds too weakly or not at all. In rev-vdW-DF2, 7 differences between them of over 0.2 eV (0.61 on average) were 25% off, and 100% had the right sign. So rev-vdW-DF2 missed our pass mark (0.2 eV and 25%, with differences under 50% off and 85% right in sign). Trends between faces are barely tested. No measured case had a halogen, a precursor or a large ligand, or was on Mo or a compound.", "In all 26 whole reactions that were checked against tabulated enthalpies (of metal halides, carbonyls and RuO₄), all four methods put the way from the gaseous precursor to the film too far uphill, by a mean 1.6 to 1.9 eV a molecule (47% to 57% of the mean size). Their spread doesn't show this error, and how it's shared among the steps is unknown.", "That check is of clean faces. Among spectators only two values were checked, water's binding among O on Ru and CO's barrier to burning among O on Rh (with 0.44 of a layer, against the measured 0.5), and the mean absolute error was 0.18 eV (20% of the mean size) in rev-vdW-DF2, 0.33 (37%) in r²SCAN+rVV10, 0.18 (21%) in optB88-vdW and 0.27 (30%) in RPBE. These are too few for a pass.", "A lower arrangement may exist. A fragment that is no step's reactant has seldom had such a start.", "Of 161 random states and tops on covered faces, a search twice as long from another seed found one lower by over 0.1 eV for 29 (18%), by 1.12 eV at most, and only a higher one for 25. It found one for 1 of the 2 that had none.", "In 14 random cases with no spin in the narrower cells, VASP's r²SCAN+rVV10 gave the saddles' heights over their two ends within 0.008 eV of this program's on average (1.0% of their mean size), and 0.04 eV at worst."], "search": "The learned potential PET-MAD relaxed 56 starts, and then 32 changes to the lowest. The starts brought the free molecule down onto the layer or into a hole in it, or took its poses from the clean face, so a lower form may lie behind a barrier. One more had DFT's state on the clean face, held while the spectators settled. Another learned potential relaxed the lowest again. DFT relaxed 4 of the proposed structures.", "reaction": "Co(iPr-amd)2(g) → Co(iPr-amd)2*", "its_energy_eV": {"covered": {"rev-vdW-DF2": -1.37, "r²SCAN+rVV10": -0.99, "optB88-vdW": -1.78, "RPBE": 0.85, "range": "2.63 eV, 211% of their mean size (0.79 eV without RPBE)", "signs": "differ, but only by RPBE's"}, "clean": {"rev-vdW-DF2": -2.97, "r²SCAN+rVV10": -3.02, "optB88-vdW": -3.19, "RPBE": 0.45}}, "rise_from_the_clean_face_eV": {"rev-vdW-DF2": 1.61, "r²SCAN+rVV10": 2.03, "optB88-vdW": 1.41, "RPBE": 0.4, "range": "1.63 eV, 120% of their mean size (0.62 eV without RPBE)", "signs": "agree"}, "in_rev-vdW-DF2": {"bonded": "it lies clear of the slab", "bonded_on_the_clean_face": "Co to 1 Co and 1 Si; N to 1 Si (×2)", "bonds_to_the_slab_Å": "none, and the nearest contact is 2.88 Å", "own_bonds_Å": {"C2–C6": 1.5, "Co1–N7": 1.91, "C6–N7": 1.34, "N7–C8": 1.46, "C8–C10": 1.54, "C8–C14": 1.54, "Co1–N18": 1.91, "C6–N18": 1.34, "N18–C19": 1.45, "C19–C21": 1.53, "C19–C25": 1.53, "Co1–C33": 2.36, "C29–C33": 1.5, "Co1–N34": 1.9, "C33–N34": 1.34, "N34–C35": 1.46, "C35–C37": 1.53, "C35–C41": 1.53, "Co1–N45": 1.89, "C33–N45": 1.34, "N45–C46": 1.46, "C46–C48": 1.54, "C46–C52": 1.53}, "bader_charge_e": 0.11, "bader_charges_e": {"Co1": 0.96, "C2": 0.01, "C6": 1.0, "N7": -1.13, "C8": 0.39, "C10": 0.02, "C14": 0.02, "N18": -1.13, "C19": 0.4, "C21": 0.02, "C25": 0.03, "C29": -0.0, "C33": 0.99, "N34": -1.12, "C35": 0.39, "C37": 0.01, "C41": 0.03, "N45": -1.12, "C46": 0.39, "C48": 0.02, "C52": 0.0}, "work_function_eV": {"the_layer_alone": 3.8, "with_it": 3.47}, "moment_of_the_cell_μB": 1.19, "wavenumbers_cm-1": "29 35 39 46 50 54 64 66 72 73 80 94 104 107 112 119 127 127 137 146 168 183 190 195 202 213 216 227 228 245 250 255 263 272 281 282 303 320 377 385 397 402 408 418 434 457 462 471 505 517 521 534 547 667 671 782 789 812 818 856 859 890 891 895 895 904 912 916 919 919 920 989 992 996 998 1053 1056 1104 1106 1108 1110 1119 1122 1139 1142 1151 1152 1186 1202 1298 1301 1315 1316 1316 1321 1330 1332 1337 1338 1339 1340 1343 1344 1357 1359 1362 1363 1398 1412 1416 1419 1423 1427 1427 1432 1434 1434 1435 1436 1440 1440 1442 1447 1448 1450 1453 1456 1460 1480 1491 1499 2907 2909 2926 2930 2930 2934 2937 2940 2941 2944 2945 2946 2959 2961 2973 2992 2992 2995 3000 3000 3003 3004 3004 3006 3008 3010 3012 3015 3017 3019 3020 3029 3073 3081", "to_the_nearest_spectators_Å": ["H11–H(l) 2.26", "H49–H(l) 2.29", "Co1–H(l) 2.73"], "structure_Å": "Co1 0.00 0.00 5.27; C2 3.09 -2.14 6.23; H3 3.92 -1.88 5.56; H4 2.89 -3.21 6.15; H5 3.42 -1.93 7.26; C6 1.86 -1.33 5.89; N7 0.63 -1.77 5.62; C8 0.15 -3.14 5.66; H9 -0.93 -3.06 5.46; C10 0.73 -4.03 4.56; H11 0.25 -5.02 4.60; H12 0.54 -3.60 3.56; H13 1.81 -4.18 4.67; C14 0.26 -3.77 7.06; H15 -0.17 -3.10 7.82; H16 -0.28 -4.72 7.09; H17 1.30 -3.98 7.34; N18 1.85 0.01 5.78; C19 2.97 0.87 6.09; H20 3.82 0.24 6.42; C21 3.45 1.65 4.86; H22 3.81 0.97 4.07; H23 2.63 2.25 4.43; H24 4.28 2.33 5.12; C25 2.62 1.80 7.26; H26 1.74 2.42 7.01; H27 2.37 1.21 8.15; H28 3.46 2.46 7.50; C29 -2.75 2.02 3.49; H30 -3.71 2.07 4.03; H31 -2.43 3.04 3.26; H32 -2.94 1.51 2.53; C33 -1.72 1.28 4.29; N34 -1.78 -0.02 4.60; C35 -2.91 -0.88 4.29; H36 -3.71 -0.26 3.84; C37 -2.54 -1.95 3.26; H38 -2.22 -1.48 2.31; H39 -3.40 -2.59 3.03; H40 -1.72 -2.58 3.62; C41 -3.47 -1.49 5.58; H42 -2.71 -2.09 6.09; H43 -3.80 -0.71 6.27; H44 -4.33 -2.15 5.35; N45 -0.56 1.74 4.78; C46 -0.02 3.09 4.69; H47 0.92 3.05 5.26; C48 -0.91 4.11 5.43; H49 -1.89 4.23 4.95; H50 -1.08 3.78 6.46; H51 -0.42 5.09 5.45; C52 0.36 3.51 3.27; H53 -0.52 3.61 2.61; H54 1.02 2.75 2.81; H55 0.90 4.47 3.28; H(l) 0.23 -6.63 3.01; H(l) -1.78 5.51 3.06; H(l) 1.47 0.23 2.98"}, "notes": ["Each method takes the free molecule at its own lowest spin, with 1 unpaired electron in rev-vdW-DF2, but 3 in r²SCAN+rVV10 and 3 in RPBE. On the surface they all began from rev-vdW-DF2's spin, so one that favours another may bind it too weakly, by up to several tenths of an eV.", "Co(iPr-amd)2* is bound differently on the clean face (Co to 1 Co and 1 Si; N to 1 Si (×2)), so the two faces' values are of unlike states."], "run_times": ["a search for a fragment's layers with the learned potential PET-MAD (234 atoms): 5,157 s on 16 vCPUs (AMD EPYC).", "anneals by molecular dynamics, and relaxations with a learned potential, and not DFT (171 atoms): 37 s on one shared H100.", "relaxations with a learned potential, and not DFT, 2 runs (171 to 226 atoms): 1 to 5 s each on one shared H100.", "rev-vdW-DF2 relaxation of a slab in our DFT code, 4 runs (171 atoms): 113 to 243 s each on 16 vCPUs (AMD EPYC, Intel Xeon).", "rev-vdW-DF2 single point on a slab in our DFT code, with a search for lower electronic states, 3 runs (171 atoms): 74 to 1,083 s each on 16 vCPUs (AMD EPYC, Intel Xeon).", "a search for a fragment's poses with the learned potential PET-MAD (199 atoms): 2,814 s on 16 vCPUs (AMD EPYC).", "a search for a fragment's poses among spectators with the learned potential PET-MAD (226 atoms): 1,848 s on 16 vCPUs (AMD EPYC).", "a search for spectators' places around a held fragment with the learned potential PET-MAD (226 atoms): 488 s on 16 vCPUs (Intel Xeon).", "rev-vdW-DF2 relaxation of a slab in our DFT code, 4 runs (226 atoms): 337 to 884 s each on 32 vCPUs (AMD EPYC, Intel Xeon).", "r²SCAN+rVV10 single point on a slab in our DFT code, with a search for lower electronic states (171 atoms): 585 s on 16 vCPUs (Intel Xeon).", "optB88-vdW single point on a slab in our DFT code, with a search for lower electronic states (171 atoms): 96 s on 16 vCPUs (AMD EPYC).", "RPBE single point on a slab in our DFT code, with a search for lower electronic states (171 atoms): 154 s on 16 vCPUs (Intel Xeon).", "rev-vdW-DF2 single point on a slab in our DFT code, with a search for lower electronic states (226 atoms): 562 s on 32 vCPUs (Intel Xeon).", "rev-vdW-DF2 force constants of an adsorbate by finite differences in our DFT code, 10 runs (226 atoms): 967 to 3,364 s each on 32 vCPUs (AMD EPYC, Intel Xeon).", "r²SCAN+rVV10 single point on a slab in our DFT code, with a search for lower electronic states (226 atoms): 955 s on 32 vCPUs (AMD EPYC).", "optB88-vdW single point on a slab in our DFT code, with a search for lower electronic states (226 atoms): 576 s on 32 vCPUs (Intel Xeon).", "RPBE single point on a slab in our DFT code, with a search for lower electronic states (226 atoms): 310 s on 32 vCPUs (AMD EPYC)."]}